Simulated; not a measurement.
{"formula": "Ba2Pd3Ga2", "space_group": "C2/m", "property": "Bader charges", "method": {"name": "r²SCAN, with Bader's analysis of the density", "program": "our DFT code", "known_error": "In our tests on over 100 crystals, our DFT code's and VASP's mean charges of an element differed by 0.01 e in the median, and by about 0.3 e at most, in perchlorates, where our DFT code's match a calculation with all the electrons."}, "notes": ["A Bader charge is not an oxidation state: in a salt it's usually smaller, and in an alloy it also counts how the atoms share the space.", "Our own script averages the atoms' charges, and gives any maximum of the density on a bond between two like atoms of a non-metal or metalloid to those atoms.", "Electrons between the atoms, as in an electride, count as an atom's unless the density has a maximum there."], "structure": {"cell": {"a": 12.254, "b": 4.111, "c": 7.471, "beta": 116.93}, "sites": [["Ba", "4i", 0.3654, 0, 0.2543], ["Pd", "2a", 0, 0, 0], ["Pd", "4i", 0.1602, 0, 0.4271], ["Ga", "4i", 0.3722, 0, 0.7838]], "relaxed_in": "r²SCAN", "starting_structure": "a calculated one from the Alexandria database"}, "values": {"mean_charges_e": {"Ba": 1.17, "Pd": -0.79, "Ga": 0.03}, "mean_basin_volumes_Å3": {"Ba": 28.3, "Pd": 24.3, "Ga": 19.2}}, "ground_state": {"method": "r²SCAN", "program": "our DFT code", "energy_above_hull_meV_per_atom": 97, "magnetic_order": "none"}, "run_times": {"this_property": ["Our DFT code, r²SCAN single point with Bader charges (7 atoms, 576 k-points): 11 s on 16 vCPUs (AMD EPYC)."]}}